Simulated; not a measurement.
{"formula": "RuC4O4I2", "space_group": "C2/c", "property": "refractive index and optical absorption", "method": {"name": "r²SCAN+rVV10 by independent particles, moved to HSE06's gap, without excitons, local fields, phonons or spin–orbit coupling", "program": "dft", "known_error": "In our tests on three crystals of molecules or rare-gas atoms the refractive index was 6 to 9% too high, partly because their relaxed cells are denser than the measured ones."}, "notes": ["If p, d or f levels of I form a band edge, spin–orbit coupling mixes them, which can brighten a weak or forbidden transition, though not one that parity forbids, and can shrink the spread between polarisations.", "If this gap lies between the filled and the empty d levels of Ru, excitations within that shell can absorb light far below it.", "The onsets rest on HSE06's gap, which is too narrow in such crystals, and leave out excitons, which lower a real edge and so take back much of that error, or reverse it. In our two tests, that gap lay 0.3 and 0.4 eV above the measured edge of absorption.", "Coordinates of k are in the reciprocal axes of the conventional cell.", "The remaining notes are on the crystal's structure and ground state.", "In a crystal of molecules, the gap in r²SCAN+rVV10 was typically 35 to 45% narrower than by G₀W₀ in our tests.", "With spin–orbit coupling a gap in r²SCAN+rVV10 is usually too narrow, so it needn't be nearer the real one than the gap without."], "caution": "Some of these results are doubtful; see the notes after them.", "values": {"refractive_index_at_long_wavelengths": 1.97, "electronic_permittivity": 3.88, "refractive_index_at_589_nm": 2.06, "refractive_index_at_589_nm_by_polarisation": {"at 36° from a": 1.93, "along b": 2.06, "at 33° from c": 2.19}, "birefringence_at_long_wavelengths": 0.187, "birefringence_at_589_nm": 0.261, "abbe_number": 13, "onset_of_direct_absorption_at_1_per_μm_eV": 3.38, "onset_above_band_gap_eV": 0.03, "onset_of_direct_absorption_at_10_per_μm_eV": 3.51, "direct_absorption_at_589_nm_per_μm": 0, "efficiency_of_an_ideal_solar_cell_0.5_μm_thick_by_direct_absorption_percent": 1.8}, "structure": {"cell": {"a": 7.074, "b": 10.823, "c": 12.433, "beta": 93.05}, "sites": [["Ru", "4e", 0, 0.0067, 0.25], ["C", "8f", 0.1168, 0.1243, 0.1602], ["C", "8f", 0.2272, -0.0113, 0.3473], ["O", "8f", 0.1422, 0.5273, 0.5981], ["O", "8f", 0.1879, 0.1916, 0.1053], ["I", "8f", 0.1654, 0.1692, 0.6241]], "relaxed_in": "r²SCAN+rVV10", "starting_structure": "a calculated one from the Materials Project"}, "ground_state": {"method": "r²SCAN+rVV10", "program": "dft", "energy_above_hull_meV_per_atom": 133, "magnetic_order": "none"}, "notes_on_the_results": {"notes": ["Every transition is moved up by 0.77 eV, which makes the least direct gap 3.38 eV, as in HSE06. The band gap in HSE06 is 3.35 eV, and without phonons nothing is absorbed between the two.", "The transition across r²SCAN+rVV10's least direct gap, at a point near k = (0.4, 0, 0), is weak: its Kane energy 2|p|²/m is 0.27 eV, as a mean over polarisations. The first transition at that point whose mean Kane energy is 1 eV or more lies 1.66 eV higher.", "Some polarisation reaches 1 per μm at 3.38 eV, and at 3.53 eV all of them do, a spread of 0.15 eV. The first polarisation lies at 35° from c and the last at 33° from a, 84° apart.", "Up to 10 eV, the mean ε₂, smoothed by 0.1 eV, has 5 peaks, of which the lowest in energy and the most prominent are 2.5 at 3.8 eV, 8.1 at 5.2 eV, 4.0 at 6.5 eV and 7.8 at 7.3 eV.", "Spin–orbit coupling, which is left out, narrows the least direct gap by 0.19 eV, and may move the onsets by as much."]}, "run_times": {"this_property": ["HSE06 single point with band energies (22 atoms, 30 k-points, bands at 6 k-points): 50 s on 32 vCPUs (Intel Xeon).", "r²SCAN+rVV10 single point with independent-particle optics (22 atoms, 45 k-points, 190 bands, k·p interpolation between the k-points): 63 s on 16 vCPUs (Intel Xeon).", "r²SCAN+rVV10 single point with independent-particle optics (22 atoms, 45 k-points, 1 k-point for the optics, 52 empty bands): 14 s on 16 vCPUs (AMD EPYC).", "Together these used 47 vCPU-minutes."]}}